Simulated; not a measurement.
{"formula": "Ca3LaSi8", "space_group": "P-4m2", "property": "electric field gradients and quadrupole couplings", "method": {"name": "r²SCAN", "program": "dft", "known_error": "In our tests on 74 crystals, 83 quadrupole couplings of various elements lay typically 10% from the measured ones, and within 25% four times in five, though small ones can be far off."}, "notes": ["The gradients are for atoms at rest. Vzz is the tensor's principal value of largest size. A coupling is the size of eQVzz/h, for the isotope's tabulated quadrupole moment Q (Stone, IAEA, INDC(NDS)-0833, 2021). A site's number counts its element's sites in the structure's order."], "caution": "Some of these results are doubtful; see the notes after them.", "values": {"sites": {"Ca1": {"Vzz_1e21_V_per_m2": -0.43, "asymmetry": 0.0, "isotope": "43Ca", "quadrupole_coupling_size_MHz": 0.423, "highest_NQR_line_MHz": 0.091}, "Ca2": {"Vzz_1e21_V_per_m2": -0.51, "asymmetry": 0.16, "isotope": "43Ca", "quadrupole_coupling_size_MHz": 0.498, "highest_NQR_line_MHz": 0.106}, "La": {"Vzz_1e21_V_per_m2": -1.27, "asymmetry": 0.0, "Vzz_axis": "along c", "isotope": "139La", "quadrupole_coupling_size_MHz": 6.33, "highest_NQR_line_MHz": 1.36}, "Si1": {"Vzz_1e21_V_per_m2": -2.99, "asymmetry": 0.94}, "Si2": {"Vzz_1e21_V_per_m2": 3.41, "asymmetry": 0.65}, "Si3": {"Vzz_1e21_V_per_m2": 3.9, "asymmetry": 0.65}, "Si4": {"Vzz_1e21_V_per_m2": 3.16, "asymmetry": 0.73}}}, "structure": {"cell": {"a": 4.319, "c": 13.467}, "sites": [["Ca", "1a", 0, 0, 0], ["Ca", "2g", 0, 0.5, 0.2465], ["La", "1c", 0.5, 0.5, 0.5], ["Si", "2e", 0, 0, 0.4142], ["Si", "2f", 0.5, 0.5, 0.0851], ["Si", "2g", 0, 0.5, 0.6667], ["Si", "2g", 0, 0.5, 0.837]], "relaxed_in": "r²SCAN", "starting_structure": "a calculated one from the Materials Project"}, "ground_state": {"method": "r²SCAN", "program": "dft", "energy_above_hull_meV_per_atom": 10, "magnetic_order": "none"}, "notes_on_the_results": {"notes": ["At Ca1, Ca2, Si1, Si2, Si3 and Si4, a coarser mesh of k-points may change the gradient by up to a quarter, or by 0.04 × 10²¹ V/m² where it is small.", "Where the asymmetry is near 1, Vzz's sign and axis say little."]}, "run_times": {"this_property": ["r²SCAN single point with electric field gradients (12 atoms, 726 k-points): 11 s on 16 vCPUs (AMD EPYC).", "r²SCAN single point with electric field gradients (12 atoms, 384 k-points): 21 s on 4 vCPUs (AMD EPYC).", "Together these used 4.3 vCPU-minutes."]}}